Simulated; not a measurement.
{"formula": "Li3(TeO3)(OH)", "space_group": "P2_1/m", "property": "one free layer's structure and bands, and the energy to peel it off the crystal", "method": {"name": "r²SCAN+rVV10, with HSE06 for the gap that is marked so", "program": "dft", "known_error": "In our tests its exfoliation energies lay within the wide scatter of measurements for three crystals and 35% under the one measurement for a fourth, the gaps of 11 monolayers were on average a fifth narrower than tunnelling spectra give on a substrate (which itself narrows them), and the ionisation energies of three dichalcogenides were within 0.15 eV of the usual values on a substrate, so that with the narrow gaps their affinities came out 0.4 to 0.6 eV too large, while wide-gap BN's ionisation energy was 1.5 eV too small. Those tests were all without HSE06."}, "notes": ["The layers touch through hydrogen atoms and may be held by hydrogen bonds, which hold none of the crystals in our tests.", "X lies along the layer's a, and Y along its b.", "The layer's other figures leave out spin–orbit coupling.", "The shortest contact between the crystal's layers is H–O.", "The layer was relaxed with about 14 Å of vacuum between its images, keeping its symmetry, and wasn't tested for distortions or unstable vibrations. Its cell is converged to about 0.3% by its stress, with any steps made between relaxations in fixed cells.", "The space group and the ground state are the bulk crystal's, as are the sizes of the errors in the later notes, though their warnings about the method hold for the layer too.", "The remaining notes are on the crystal's structure and ground state.", "The gap in r²SCAN+rVV10 is typically 20 to 30% too narrow, by our tests."], "caution": "Some of these results are doubtful; see the notes after them.", "values": {"exfoliation_energy_meV_per_Å2": 20.0, "exfoliation_energy_meV_per_atom": 38, "layer_band_gap_eV": 4.54, "layer_gap_is_direct": false, "layer_least_direct_gap_eV": 4.74, "layer_valence_top_at": "Γ", "layer_conduction_bottom_at": "X", "layer_band_gap_hse06_eV": 5.3, "layer_band_gap_with_spin_orbit_eV": 4.52, "layer_ionisation_energy_eV": 5.51, "layer_electron_affinity_eV": 0.97, "layer_magnetic_order": "none", "layer_thickness_between_outermost_nuclei_Å": 5.39, "layer_strain_when_freed_percent": {"least": -0.8, "greatest": 0.4}, "layer_spacing_in_the_crystal_Å": 6.0, "shortest_contact_between_layers_Å": 2.31}, "structure": {"free_layer": {"layer_group_in_its_standard_setting": "p2_1/m11", "cell": {"a": 5.409, "b": 6.25, "gamma": 90.0}, "columns": ["element", "x", "y", "height_Å"], "atoms": [["Li", 0.3496, 0.75, -0.97], ["Li", 0.8212, 0.5145, -0.919], ["Li", 0.8212, 0.9855, -0.919], ["Li", 0.1788, 0.0145, 0.919], ["Li", 0.1788, 0.4855, 0.919], ["Li", 0.6504, 0.25, 0.97], ["H", 0.692, 0.75, -2.695], ["H", 0.308, 0.25, 2.695], ["Te", 0.3323, 0.25, -1.947], ["Te", 0.6677, 0.75, 1.947], ["O", 0.6648, 0.75, -1.748], ["O", 0.1755, 0.0242, -1.085], ["O", 0.1755, 0.4758, -1.085], ["O", 0.6328, 0.25, -1.047], ["O", 0.3672, 0.75, 1.047], ["O", 0.8245, 0.5242, 1.085], ["O", 0.8245, 0.9758, 1.085], ["O", 0.3352, 0.25, 1.748]], "relaxed_in": "r²SCAN+rVV10"}, "bulk_crystal": {"cell": {"a": 5.388, "b": 6.299, "c": 6.55, "beta": 113.53}, "sites": [["Li", "2e", 0.2195, 0.25, 0.1508], ["Li", "4f", 0.2468, 0.5165, 0.8433], ["H", "2e", 0.0411, 0.25, 0.458], ["Te", "2e", 0.6728, 0.25, 0.6744], ["O", "2e", 0.0505, 0.25, 0.8144], ["O", "2e", 0.9806, 0.25, 0.2984], ["O", "4f", 0.4032, 0.5257, 0.1735]], "relaxed_in": "r²SCAN+rVV10", "starting_structure": "a measured one from the Crystallography Open Database"}}, "ground_state": {"method": "r²SCAN+rVV10", "program": "dft", "energy_above_hull_meV_per_atom": 0, "magnetic_order": "none"}, "notes_on_the_results": {"notes": ["Where the edges lie is less sure than the gap, since other valleys may come close.", "In HSE06, by the DFT code, at the same positions and without spin–orbit coupling, the layer's gap is 5.30 eV, indirect by 0.19 eV. The crystal's gap in HSE06 is 5.01 eV.", "In the DFT code's r²SCAN+rVV10, the layer's gap is 4.52 eV with spin–orbit coupling and 4.54 eV without."]}, "run_times": {"this_property": ["r²SCAN+rVV10 single point, 5 runs (18 atoms): from 10 s (12 k-points, cell with vacuum) to 21 s (20 k-points, cell with vacuum) on 4 vCPUs (AMD EPYC), summing to 77 s.", "r²SCAN+rVV10 single point, 5 runs (18 atoms, 100 k-points): 6 to 9 s each on 16 vCPUs (AMD EPYC), summing to 36 s.", "r²SCAN+rVV10 relaxation in a fixed cell, 5 runs (18 atoms): from 10 s to 12 s (both of those: 20 k-points, cell with vacuum, 6 steps) on 16 vCPUs (AMD EPYC), summing to 55 s.", "r²SCAN+rVV10 single point with band energies, 4 runs (18 atoms, cell with vacuum): from 10 s (16 k-points, bands at 32 k-points) to 19 s (20 k-points, bands at 32 k-points) on 16 vCPUs, summing to 52 s.", "HSE06 single point with band energies (18 atoms, 12 k-points, bands at 5 k-points, cell with vacuum): 31 s on 32 vCPUs (AMD EPYC).", "HSE06 single point with band energies (18 atoms, 24 k-points, bands at 3 k-points): 30 s on 16 vCPUs (Intel Xeon).", "r²SCAN+rVV10+SOC single point with band energies (18 atoms, 12 k-points, bands at 14 k-points, cell with vacuum): 24 s on 16 vCPUs (AMD EPYC).", "Together these used 74 vCPU-minutes."]}}